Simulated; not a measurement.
{"formula": "Y2Zr3Si4", "space_group": "P2_1/c", "property": "plasma frequency and Fermi velocity", "method": {"name": "r²SCAN", "program": "The DFT code and BoltzTraP2 26.3.1", "known_error": "In our tests on 28 metals, its plasma frequencies missed the measured ones by 13% in the median and were mostly too high, most of all in the magnets Fe and FeSn, at 1.7 and 2.6 times the measured."}, "notes": ["BoltzTraP2 interpolated the bands from 1180 irreducible k-points. The sums over the Fermi surface are at 300 K, without spin–orbit coupling. The plasma frequency is Drude's, unscreened. All electrons are taken to have one mean free path λ, which isn't calculated. Correlations that make electrons heavier are left out."], "structure": {"cell": {"a": 7.324, "b": 7.332, "c": 7.116, "beta": 107.92}, "sites": [["Y", "4e", 0.3068, 0.1729, 0.4246], ["Zr", "2a", 0, 0, 0], ["Zr", "4e", 0.2473, 0.6809, 0.2503], ["Si", "4e", 0.0074, 0.1216, 0.6267], ["Si", "4e", 0.4184, 0.5317, 0.6275]], "relaxed_in": "r²SCAN", "starting_structure": "a calculated one from the Alexandria database"}, "values": {"plasma_frequency_eV": 2.14, "rms_fermi_velocity_1e5_m_per_s": 2.41, "resistivity_times_mean_free_path_1e-16_ohm_m2": 27.6, "lowest_plasma_frequency_eV": 2.03, "highest_plasma_frequency_eV": 2.27, "resistivity_times_mean_free_path_along_best_axis_1e-16_ohm_m2": 24.9, "resistivity_times_mean_free_path_along_worst_axis_1e-16_ohm_m2": 31.5}, "ground_state": {"method": "r²SCAN", "program": "dft", "energy_above_hull_meV_per_atom": 0, "magnetic_order": "none"}, "notes_on_the_results": {"notes": ["The plasma frequency is 2.27 eV along b, 2.11 normal to the ab plane and 2.03 along a, with a root mean square of 2.14. On their own k-mesh, these sums have 0.61 states per eV and atom at the Fermi level.", "The resistivity times λ is 24.9 × 10⁻¹⁶ Ω m² along b, 27.2 at 9° from [101] and 31.5 at 7° from [10−1], with a harmonic mean of 27.6."]}, "run_times": {"this_property": ["r²SCAN single point with band energies, 7 runs (18 atoms, 150 k-points): from 17 s (bands at 75 k-points) to 82 s (bands at 1,180 k-points) on 16 vCPUs (AMD EPYC), summing to 4.3 min.", "BoltzTraP2, band interpolation and Boltzmann transport, 4 runs (18 atoms, 9 bands): from 3 s (75 irreducible k-points) to 6 s (1,180 irreducible k-points) on 4 vCPUs (AMD EPYC), summing to 15 s.", "Together these used 70 vCPU-minutes."]}}